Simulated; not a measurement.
{"fragment": "HI", "formula": "HI", "face": "Ir(111)", "about": "Part of a network of reactions for the thermal atomic layer deposition of Ir on itself. The slab was cut from the crystal at rev-vdW-DF2's lattice (a = 3.859 Å), and is 11.1 Å thick, with its lowest 67% of atoms held. In rev-vdW-DF2's tests of this slab with Cl, CO and an adatom, a finer k-mesh than the energies' moved an energy of adsorption by up to 0.02 eV (1.0%), a wider cell (where the site was the same) by 0.05 eV (2.3%), and more held layers by 0.06 eV (2.9%), where the percentages are of those energies' mean size.", "method": "Plane-wave PAW DFT. rev-vdW-DF2 made the structures and vibrations, from starts that learned potentials proposed, and r²SCAN+rVV10, optB88-vdW and RPBE are single points on those structures. optB88-vdW is close kin to rev-vdW-DF2, so their agreement shows little, and RPBE has no dispersion, so it binds large fragments too weakly. A star marks what is adsorbed. Each fragment is alone in its cell on a clean face, where a film that grows is crowded and rough. Energies are electronic, with no zero-point energy unless they say so. The slab is Ir96, with its lowest 64 atoms held, in a cell of 1.03 nm² by 27.5 Å, with a dipole correction. Its k-mesh is 2×2 shifted for structures and 3×3 shifted for energies, which are extrapolated from a Gaussian smearing of 0.2 eV. Each energy had a search for lower electronic states. rev-vdW-DF2's also tested for a magnet, and the other methods have spin only where it found one. Free molecules and solids were relaxed in rev-vdW-DF2 too, in cells and meshes of their own, and each method has one cutoff for them and the slab. Atoms count as bonded within 1.22 times the sum of their covalent radii plus 0.1 Å, and hollows of different stacking aren't told apart. Wavenumbers are with the slab held still, so by the reduced mass the stretch of a bond to one of its atoms is too low, by up to about half where that atom is much the lighter.", "search": "The learned potential PET-MAD relaxed 32 starts, which were made by docking it at random sites. Another learned potential relaxed 48 more starts. DFT relaxed 4 of the proposed structures.", "known_errors": ["Against 9 binding energies of H, O and small molecules on Ru, Rh and Ir, derived from measurements, the mean absolute error was 0.33 eV (29% of the mean size) in rev-vdW-DF2, 0.49 (43%) in r²SCAN+rVV10, 0.33 (29%) in optB88-vdW and 0.29 (25%) in RPBE. In rev-vdW-DF2, all of them were too strong. RPBE's error is mostly that of NH₃ and two alkanes, which it binds too weakly or not at all. In rev-vdW-DF2, 7 differences between them of over 0.2 eV (0.61 on average) were 25% off, and 100% had the right sign. So rev-vdW-DF2 missed our pass mark (0.2 eV and 25%, with differences under 50% off and 85% right in sign). Trends between faces are barely tested. No measured case had a halogen, a precursor or a large ligand, or was on Mo or a compound.", "A random 75 early fragments were searched again, about three times as hard and from another seed. In rev-vdW-DF2 that found a state over 0.1 eV lower (3% of a mean formation energy) in 6 of them, by at most 0.8 eV. The larger ones among them had had about 50 to 65 starts on PET-MAD, where later ones have 112."], "first_starts_that_became_something_else_on_PET-MAD": {"H* + I*": 32}, "adsorption_energy_eV": {"reaction": "HI(g) → HI*", "rev-vdW-DF2": -0.71, "r²SCAN+rVV10": -0.86, "optB88-vdW": -0.7, "RPBE": -0.08, "range": "0.78 eV, 133% of their mean size (0.16 eV without RPBE)", "signs": "agree"}, "desorption": {"about": "Whole, by detailed balance with an ideal gas, assuming that every collision sticks with no barrier, on 15 sites a nm². It may react sooner. The adsorbate's atoms vibrate harmonically on a rigid slab, with imaginary modes and those under 50 cm⁻¹ raised to that, which understates the entropy of what is loosely bound.", "°C": [200, 300, 400], "rev-vdW-DF2_zero_point_change_on_adsorbing_eV": 0.03, "free_energy_of_adsorption_at_10_Pa_eV": {"rev-vdW-DF2": [0.34, 0.55, 0.76], "r²SCAN+rVV10": [0.19, 0.4, 0.6], "optB88-vdW": [0.35, 0.56, 0.77]}, "log10_rate_constant_per_s": {"rev-vdW-DF2": [7.5, 8.7, 9.5], "r²SCAN+rVV10": [5.9, 7.3, 8.3], "optB88-vdW": [7.6, 8.8, 9.5], "range": [1.7, 1.5, 1.2]}, "unbound_at_this_structure_or_too_weakly_bound_for_a_rate_in": ["RPBE"]}, "in_rev-vdW-DF2": {"bonded": "I to 1 Ir", "bonds_to_the_slab_Å": {"I1–Ir(s)": [2.67]}, "own_bonds_Å": {"I1–H2": 1.66}, "bader_charge_e": 0.26, "bader_charges_e": {"I1": 0.3, "H2": -0.05}, "work_function_eV": {"clean": 5.75, "with_it": 4.91}, "d_band_centre_of_the_bonded_atoms_when_clean_eV": -2.13, "largest_move_of_a_slab_atom_Å": 0.08, "wavenumbers_cm-1": "22 28 74 103 439 2022", "poses_and_their_eV_above_it_on_the_structures_mesh": [["I to 1 Ir", 0.0], ["I to 3 Ir", 0.08]], "structure_Å": "I1 0.00 0.00 2.75; H2 1.53 -0.44 3.21; Ir(s) 0.20 -0.05 0.08"}, "doubts": ["Some of these results are doubtful; see the notes after them."], "notes_on_the_results": {"doubts": ["In DFT 2 of its 4 starts didn't stay whole, and the lowest of those became H* + I*, so this minimum may be a high and short-lived one, whose energy is no guide to how strongly the face binds it."]}, "run_times": ["a search for a fragment's poses with the learned potential PET-MAD (98 atoms): 182 s on 16 vCPUs (AMD EPYC).", "relaxations with a learned potential, and not DFT (98 atoms): 2 s on one shared H100.", "rev-vdW-DF2 relaxation of a slab, 5 runs (96 to 98 atoms): 58 to 328 s each on 16 vCPUs (AMD EPYC).", "rev-vdW-DF2 single point on a slab, with a search for lower electronic states, 4 runs (96 to 98 atoms): 30 to 615 s each on 16 vCPUs (AMD EPYC).", "r²SCAN+rVV10 single point on a slab, with a search for lower electronic states, 2 runs (96 to 98 atoms): 206 to 363 s each on 16 vCPUs (AMD EPYC).", "optB88-vdW single point on a slab, with a search for lower electronic states, 2 runs (96 to 98 atoms): 52 to 88 s each on 16 vCPUs (AMD EPYC).", "RPBE single point on a slab, with a search for lower electronic states, 2 runs (96 to 98 atoms): 39 to 126 s each on 16 vCPUs (AMD EPYC).", "rev-vdW-DF2 force constants of an adsorbate by finite differences in the DFT code (98 atoms): 309 s on 16 vCPUs (AMD EPYC)."]}